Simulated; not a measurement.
{"material": "amorphous SiO₂/largely crystalline HfO₂ with an oxide layer of 50% Eu and 50% La", "family": "dipole layers between amorphous silica and largely crystalline hafnia", "design": {"dopant": "La", "codopant": "Eu", "share": 50}, "added_cations_1e14_per_cm2": {"Eu": 3.63, "La": 3.63}, "method": "Learned potentials made this structure. NEP89 quenched the two films, and PET-MAD relaxed them, and then, with every mass set to 25 u, melted the middle of the stack at 5000 K, held it at 3200 K for 4.5 ps, cooled it to 1400 K in 9 ps and then to 100 K, and relaxed it. r²SCAN in VASP at 420 eV (PAW, Γ point, dipole correction) then relaxed it for up to 12 steps, towards 0.12 eV/Å. Atoms tagged 0 stayed where the potentials put them, and those tagged 2 moved as one body. A threshold shift is the vacuum step of a blank, which is the same stack with a layer of HfO₂, less this stack's. The learned potential is poor for open 4f shells, so it melted Y in place of Eu, and only the DFT relaxation tells the two apart. There Eu is trivalent, with its 4f electrons held in the core, so their levels are left out of the gap. Our DFT code has no PAW file of Eu, Gd or Yb with 4f in the core, so VASP calculated these cells. The undoped ones are our DFT code's.", "check_against_measurements": "This method missed its check: for six elements, differences between mean shifts were 0.32 V off, where 0.25 was allowed and predicting no change gives 0.44. That supports a large change's direction, and not its size. The other quantities are unchecked. No measured shift was compared for Eu.", "limits": "There is no silicon channel, gate metal or fixed charge, and the layer was put at the interface by hand. The potentials have no explicit long-range electrostatics. PET-MAD's energies favour large dipoles more than r²SCAN's do, so it probably exaggerates differences between layers. The slab's free faces can set its gap. The melt's height is fixed by an assumed volume for each oxide, which the added thickness mostly repeats.", "note": "This is one small glass. Its step scatters from glass to glass by 0.6 to 1.2 V, depending on the layer, so only the mean of many is a prediction. A state's shares are of its weight inside VASP's PAW spheres, and another division would give other shares.", "zero_of_the_shifts": "The blank only adds HfO₂ to HfO₂, which should shift nothing, yet its vacuum step lies 0.26 ± 0.05 V from that of the stack with no layer, for an unknown cause. So the zero of these shifts is unsure by about that much, and those from the blank were mostly more negative than the measured ones.", "threshold_shift_of_all_cells_V": {"mean": -0.536, "standard_error": 0.068, "cells": 127, "mean_from_the_stack_with_no_layer": -0.275}, "r2SCAN": {"vacuum_step_hafnia_less_silica_eV": -0.991, "slab_gap_eV": 3.948, "highest_filled_state_shares": {"O": 0.95, "Si": 0.0, "Hf": 0.05, "La": 0.0, "Eu": 0.0}, "lowest_empty_state_shares": {"O": 0.14, "Si": 0.01, "Hf": 0.04, "La": 0.32, "Eu": 0.49}, "threshold_shift_V": -0.304, "largest_force_left_eV_per_angstrom": 0.621, "dopants": {"Eu": {"effective_coordination_number": 5.14, "oxygen_bond_angstrom": 2.285, "share_of_its_oxygens_on_Si": 0.59, "share_of_its_oxygens_on_Hf": 0.41}, "La": {"effective_coordination_number": 4.39, "oxygen_bond_angstrom": 2.326, "share_of_its_oxygens_on_Si": 0.67, "share_of_its_oxygens_on_Hf": 0.33}}, "Si_O_Si_bridges": 40, "oxygens_on_one_Si": 16, "O_O_bonds": 0}, "structure_from_the_learned_potentials": {"cell_angstrom": [10.5, 10.5, 29.0], "elements": "O O Si O O O O Si O O O Si O O O Si O Si Si O O O O O O O Si O Si Si O O O Si O O Si O Si O Si O O O O Si O O Si O Si O O O O Si O O Si O O Si Si O O Si Si O Si Si O O O O Hf O O O O O O O O O Hf Hf O Hf Hf O O Hf O Hf O O O Hf O Hf Hf O O O O O O Hf Hf O O O Hf Hf O O Hf O Hf O O Hf O O O Hf O O O O Hf Hf O Hf O O O Hf O O O O Hf Hf O O O La O O O Eu O Eu La La O Eu Eu O O La O O", "tags": "10001001100001100100101100100110101011111001100111110011100001001111001122121112221222121112211211212121222122111212121122221221111222112111212111111111111111111111", "positions_angstrom": [[6.168, 8.94, 9.658], [10.329, 9.98, 5.367], [3.38, 1.358, 6.07], [6.757, 5.049, 8.264], [0.783, 9.288, 9.791], [6.169, 8.656, 5.567], [4.841, 9.188, 7.749], [1.551, 1.963, 11.59], [4.183, 9.483, 13.341], [3.032, 5.545, 5.142], [8.821, 7.913, 5.443], [7.364, 7.682, 6.11], [7.902, 3.769, 6.295], [7.845, 7.253, 10.358], [4.648, 1.589, 10.405], [0.332, 0.782, 6.186], [10.494, 8.426, 7.475], [4.78, 1.982, 8.795], [10.331, 9.633, 8.565], [9.469, 2.91, 8.291], [10.09, 6.797, 13.784], [4.723, 3.605, 8.891], [4.723, 6.65, 8.927], [6.272, 1.558, 8.363], [10.488, 4.592, 6.587], [1.016, 7.548, 5.176], [0.914, 4.076, 10.615], [3.54, 8.05, 5.804], [9.413, 3.357, 6.731], [5.688, 9.238, 12.721], [2.141, 0.619, 10.899], [0.295, 0.471, 7.789], [0.134, 2.574, 10.819], [10.304, 8.426, 5.845], [6.785, 9.019, 13.841], [1.853, 0.997, 5.75], [2.161, 9.523, 10.612], [5.592, 7.836, 11.835], [5.647, 1.629, 11.725], [9.334, 4.102, 13.558], [10.42, 5.288, 13.274], [9.912, 2.078, 5.863], [6.963, 6.157, 5.807], [5.938, 5.364, 10.751], [0.975, 4.725, 9.137], [3.625, 4.202, 5.908], [1.872, 6.428, 7.308], [2.092, 8.628, 11.929], [7.606, 8.385, 9.214], [3.464, 8.95, 9.838], [5.419, 5.103, 9.209], [1.612, 9.356, 14.329], [3.558, 1.579, 7.677], [3.666, 2.724, 5.219], [6.993, 2.544, 11.445], [4.748, 8.322, 9.097], [5.168, 2.197, 13.166], [4.324, 0.111, 5.603], [2.386, 6.914, 5.824], [5.187, 4.408, 6.276], [7.48, 7.823, 7.71], [2.752, 8.682, 13.405], [4.714, 9.126, 6.148], [2.556, 3.998, 7.132], [0.371, 5.169, 11.688], [7.966, 4.268, 16.379], [6.693, 6.692, 11.427], [2.321, 3.37, 11.128], [6.7, 4.818, 6.653], [1.29, 4.928, 7.543], [7.357, 6.169, 12.775], [8.764, 9.616, 9.16], [6.435, 5.37, 23.794], [1.185, 8.124, 22.033], [3.088, 3.01, 18.217], [1.177, 5.396, 21.842], [3.002, 4.184, 20.114], [7.655, 5.51, 15.431], [8.142, 1.894, 18.284], [4.689, 8.125, 22.021], [4.688, 0.15, 21.836], [6.436, 0.119, 23.789], [9.518, 3.781, 16.477], [2.933, 5.371, 23.788], [9.938, 9.243, 22.331], [8.184, 1.406, 23.426], [2.782, 1.443, 19.459], [8.184, 6.655, 23.423], [1.173, 0.274, 19.826], [0.52, 1.47, 17.196], [7.672, 4.496, 17.998], [4.685, 1.408, 23.42], [4.684, 2.874, 22.031], [4.698, 0.322, 19.682], [6.454, 9.517, 20.159], [9.935, 7.808, 23.858], [9.972, 6.724, 19.965], [8.181, 0.366, 19.728], [6.433, 7.811, 23.845], [4.668, 5.587, 19.693], [4.685, 6.66, 23.415], [6.973, 3.041, 15.926], [6.433, 2.56, 23.855], [8.202, 9.52, 18.244], [1.181, 2.871, 22.03], [9.932, 5.366, 23.794], [8.191, 8.12, 22.033], [9.921, 8.167, 18.466], [9.93, 3.99, 22.323], [9.932, 2.558, 23.851], [6.423, 6.753, 19.86], [1.263, 3.987, 18.207], [8.179, 5.673, 19.69], [2.932, 3.992, 22.323], [9.916, 9.456, 20.185], [2.938, 7.81, 23.844], [3.01, 8.147, 18.491], [9.938, 0.118, 23.802], [9.978, 2.832, 18.308], [2.97, 9.502, 20.22], [2.933, 2.56, 23.85], [2.938, 9.243, 22.319], [8.191, 0.144, 21.845], [4.686, 5.395, 21.838], [8.287, 7.009, 18.114], [1.183, 1.407, 23.422], [2.94, 0.119, 23.787], [5.146, 4.645, 14.581], [4.692, 9.407, 18.299], [6.413, 4.218, 20.188], [6.39, 2.894, 18.603], [6.435, 3.992, 22.325], [8.182, 2.867, 22.031], [1.182, 6.657, 23.422], [10.073, 1.472, 19.85], [4.624, 6.871, 18.048], [8.182, 5.395, 21.841], [1.173, 5.521, 19.637], [4.725, 4.228, 18.108], [1.24, 9.424, 18.363], [1.181, 0.148, 21.841], [1.12, 6.804, 18.002], [6.442, 9.243, 22.32], [6.487, 8.221, 18.376], [9.813, 4.204, 19.971], [6.095, 0.057, 11.86], [3.01, 7.206, 14.026], [8.243, 7.772, 14.962], [1.174, 4.986, 14.344], [6.401, 8.025, 16.393], [6.39, 1.498, 20.055], [7.078, 4.145, 13.378], [2.894, 6.689, 19.924], [1.3, 10.065, 16.289], [8.176, 1.739, 9.569], [0.76, 2.884, 15.055], [2.9, 2.704, 16.206], [4.862, 2.69, 15.248], [1.227, 7.022, 15.4], [10.224, 8.502, 16.338], [1.362, 1.79, 13.157], [4.802, 6.685, 15.567], [4.852, 1.698, 17.994], [2.774, 8.299, 16.498]]}, "structure_after_r2SCAN": {"cell_angstrom": [10.5, 10.5, 29.0], "elements": "O O Si O O O O Si O O O Si O O O Si O Si Si O O O O O O O Si O Si Si O O O Si O O Si O Si O Si O O O O Si O O Si O Si O O O O Si O O Si O O Si Si O O Si Si O Si Si O O O O Hf O O O O O O O O O Hf Hf O Hf Hf O O Hf O Hf O O O Hf O Hf Hf O O O O O O Hf Hf O O O Hf Hf O O Hf O Hf O O Hf O O O Hf O O O O Hf Hf O Hf O O O Hf O O O O Hf Hf O O O La O O O Eu O Eu La La O Eu Eu O O La O O", "tags": "10001001100001100100101100100110101011111001100111110011100001001111001122121112221222121112211211212121222122111212121122221221111222112111212111111111111111111111", "positions_angstrom": [[6.177, 8.914, 9.674], [10.329, 9.98, 5.367], [3.38, 1.358, 6.07], [6.757, 5.049, 8.264], [0.758, 9.231, 9.785], [6.169, 8.656, 5.567], [4.841, 9.188, 7.749], [1.531, 1.726, 11.469], [4.019, 8.869, 13.569], [3.032, 5.545, 5.142], [8.821, 7.913, 5.443], [7.364, 7.682, 6.11], [7.902, 3.769, 6.295], [7.804, 7.178, 10.383], [4.586, 1.444, 10.288], [0.332, 0.782, 6.186], [10.494, 8.426, 7.475], [4.79, 1.975, 8.75], [10.331, 9.633, 8.565], [9.469, 2.91, 8.291], [9.884, 6.2, 13.76], [4.723, 3.605, 8.891], [4.772, 6.611, 8.933], [6.291, 1.591, 8.317], [10.488, 4.592, 6.587], [1.016, 7.548, 5.176], [0.893, 3.835, 10.512], [3.54, 8.05, 5.804], [9.413, 3.357, 6.731], [5.491, 8.894, 12.811], [2.256, 0.408, 10.891], [0.295, 0.471, 7.789], [0.166, 2.285, 10.601], [10.304, 8.426, 5.845], [6.705, 8.69, 13.814], [1.853, 0.997, 5.75], [2.159, 9.332, 10.585], [5.465, 7.601, 11.768], [5.467, 1.344, 11.664], [9.085, 3.558, 13.266], [10.201, 4.723, 13.164], [9.912, 2.078, 5.863], [6.963, 6.157, 5.807], [5.973, 5.193, 10.744], [1.005, 4.641, 9.12], [3.625, 4.202, 5.908], [1.872, 6.428, 7.308], [2.043, 8.357, 11.836], [7.607, 8.331, 9.234], [3.439, 8.793, 9.786], [5.424, 5.065, 9.198], [1.368, 8.817, 14.268], [3.558, 1.579, 7.677], [3.666, 2.724, 5.219], [6.904, 2.122, 11.432], [4.774, 8.282, 9.083], [4.96, 2.042, 13.033], [4.324, 0.111, 5.603], [2.386, 6.914, 5.824], [5.187, 4.408, 6.276], [7.48, 7.823, 7.71], [2.527, 8.163, 13.363], [4.714, 9.126, 6.148], [2.556, 3.998, 7.132], [0.223, 4.814, 11.606], [7.797, 3.432, 16.359], [6.664, 6.548, 11.428], [2.291, 3.157, 11.089], [6.7, 4.818, 6.653], [1.29, 4.928, 7.543], [7.238, 5.973, 12.804], [8.765, 9.567, 9.176], [6.206, 4.518, 23.656], [0.956, 7.272, 21.895], [2.756, 2.132, 18.202], [0.948, 4.545, 21.704], [2.746, 3.351, 19.986], [7.665, 4.671, 15.377], [7.945, 1.058, 18.215], [4.46, 7.274, 21.884], [4.458, -0.701, 21.699], [6.206, -0.732, 23.651], [9.238, 2.648, 16.363], [2.704, 4.52, 23.65], [9.709, 8.392, 22.193], [7.954, 0.555, 23.288], [2.618, 0.642, 19.569], [7.955, 5.804, 23.286], [0.907, -0.451, 19.677], [0.658, 0.684, 17.771], [7.672, 3.66, 17.999], [4.456, 0.557, 23.282], [4.455, 2.023, 21.893], [4.445, -0.484, 19.583], [6.243, 8.664, 20.052], [9.706, 6.957, 23.72], [9.774, 5.915, 19.838], [7.932, -0.449, 19.632], [6.204, 6.96, 23.707], [4.453, 4.728, 19.545], [4.456, 5.809, 23.277], [6.561, 2.337, 16.217], [6.204, 1.709, 23.717], [7.988, 8.721, 18.143], [0.952, 2.02, 21.892], [9.703, 4.515, 23.656], [7.962, 7.269, 21.895], [9.697, 7.398, 18.385], [9.701, 3.139, 22.186], [9.702, 1.707, 23.713], [6.188, 5.904, 19.752], [0.976, 3.266, 18.102], [7.969, 4.894, 19.616], [2.702, 3.14, 22.186], [9.694, 8.651, 20.058], [2.709, 6.959, 23.707], [2.79, 7.343, 18.46], [9.709, -0.733, 23.665], [9.723, 2.051, 18.406], [2.742, 8.661, 20.101], [2.703, 1.708, 23.713], [2.709, 8.392, 22.182], [7.961, -0.707, 21.708], [4.457, 4.544, 21.7], [8.057, 6.234, 18.051], [0.954, 0.556, 23.285], [2.71, -0.732, 23.649], [4.998, 4.26, 14.631], [4.47, 8.597, 18.208], [6.155, 3.368, 20.024], [6.144, 2.056, 18.416], [6.206, 3.141, 22.187], [7.952, 2.016, 21.893], [0.953, 5.806, 23.284], [9.75, 0.686, 19.926], [4.411, 6.078, 17.934], [7.953, 4.544, 21.704], [0.966, 4.74, 19.532], [4.414, 3.376, 17.977], [1.031, 8.578, 18.326], [0.951, -0.703, 21.704], [0.945, 6.043, 17.89], [6.212, 8.392, 22.182], [6.27, 7.415, 18.324], [9.619, 3.4, 19.958], [5.62, -0.243, 11.96], [2.691, 6.627, 13.844], [8.052, 7.205, 14.934], [0.915, 4.306, 14.248], [6.24, 7.357, 16.319], [6.146, 0.649, 19.875], [6.83, 3.829, 13.202], [2.696, 5.851, 19.827], [1.221, 9.433, 16.314], [8.191, 1.665, 9.534], [0.55, 2.24, 14.99], [2.573, 1.9, 16.125], [4.568, 2.254, 15.205], [0.999, 6.33, 15.383], [10.021, 7.848, 16.285], [1.196, 1.48, 13.0], [4.506, 6.306, 15.451], [4.522, 0.885, 17.932], [2.597, 7.64, 16.426]]}, "run_times": ["melt and quench of 2 cells with the learned potential PET-MAD, 64 runs (164 atoms): 2,066 to 4,894 s each on 4 vCPUs (AMD EPYC, Intel Xeon).", "r²SCAN relaxation in VASP, 127 runs (164 atoms): 2,316 to 6,812 s each on 16 vCPUs (AMD EPYC, Intel Xeon).", "HSE06 single point in VASP, 4 runs (164 atoms): 1,960 to 2,099 s each on 16 vCPUs (AMD EPYC)."]}